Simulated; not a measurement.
{"material": "amorphous Mg₀.₇Al₀.₃O₁.₁₅ on monolayer MoS₂", "family": "amorphous insulators on monolayer channels", "design": {"channel": "MoS2", "host": "Mg", "guest": "Al", "share": 0.3, "nitrogen": 0}, "what": "one cell of amorphous Mg₀.₇Al₀.₃O₁.₁₅", "formula": "Al18Mg42O69", "method": "Quenched from the melt with the learned potential PET-MAD, which also gave the vibrations, and relaxed with its cell in r²SCAN (our DFT code). The gap with vibrations is from one snapshot, so its difference from the gap at rest is noisy. A gap is at Γ. It passes over one filled level for every 20 anions, and up to as many empty ones that are spread over fewer than ten atoms. The optical permittivity is from r²SCAN in VASP.", "check_against_measurements": {"summary": "This method failed its check, against 20 barriers for holes by photoemission on MoS₂ and WS₂ of one or more layers. A change of insulator was 1.31 eV off (root mean square), where 0.5 was allowed and predicting no change gives 1.28. The values were 1.0 eV off, and the worst, one each of TiO₂ and ZnO, 2.5 eV. Three changes of channel on silica were 0.95 eV off, against 0.57. Six conduction edges by internal photoemission were from 0.4 eV too low to 1.4 eV too high. These figures are from before hydrogen was tethered to the anions in the melt. The channel's gap, which the barrier for electrons subtracts, is unchecked, as are the density, the permittivity and the bonds.", "properties": {}}, "caveats": ["By our own rule, a cell is partly crystallised if its cations' strongest Bragg peak is over half a perfect crystal's. Glassy ones have 0.15 to 0.4 of it, and some lie between.", "The hybrid's gaps of these glasses can miss those of real films by about 2 eV either way. Silica's is 9.9 eV against a measured 8.9 (Afanas'ev and Stesmans, 2000)."], "quench_ps": 14.4, "partly_crystallised": false, "density_g_cm3": 2.821, "optical_permittivity_zz": 2.731, "gap_ev": {"r2scan": 3.712, "hse06": 4.715, "dielectric_dependent_pbe0": 6.568, "dielectric_dependent_pbe0_with_vibrations": 6.352}, "cations": {"Al": {"anions_around": 4.167, "median_bond_angstrom": 1.779}, "Mg": {"anions_around": 4.429, "median_bond_angstrom": 2.013}}, "largest_force_left_ev_angstrom": 0.027, "structure_from_learned_potential": {"lattice_angstrom": [[11.576, 0.0, 0.0], [0.0, 11.576, 0.0], [0.0, 0.0, 11.576]], "sites_fractional": [["O", 0.3186, 0.3318, 0.5735], ["O", 0.2582, 0.6759, 0.7938], ["O", 0.233, 0.1739, 0.2302], ["Mg", 0.9603, 0.9329, 0.2445], ["O", 0.5523, 0.3713, 0.3213], ["Mg", 0.3816, 0.0618, 0.746], ["O", 0.7147, 0.3174, 0.7192], ["O", 0.9088, 0.3324, 0.3034], ["Mg", 0.4993, 0.9685, 0.0047], ["O", 0.2888, 0.2802, 0.9978], ["O", 0.3846, 0.5231, 0.455], ["O", 0.0809, 0.231, 0.518], ["O", 0.3926, 0.8977, 0.7102], ["O", 0.6172, 0.5551, 0.8626], ["Mg", 0.1688, 0.6733, 0.6447], ["O", 0.1568, 0.6131, 0.2926], ["O", 0.6763, 0.1453, 0.2862], ["Mg", 0.0018, 0.5271, 0.0228], ["O", 0.1012, 0.8257, 0.8536], ["Mg", 0.9241, 0.2551, 0.583], ["Mg", 0.6521, 0.1032, 0.601], ["Mg", 0.6395, 0.8105, 0.5018], ["O", 0.4504, 0.8596, 0.4765], ["Mg", 0.3474, 0.8109, 0.852], ["Mg", 0.5935, 0.6921, 0.9668], ["Al", 0.0807, 0.4544, 0.7579], ["Mg", 0.2389, 0.3295, 0.1648], ["Mg", 0.0905, 0.8823, 0.0159], ["Al", 0.6948, 0.3581, 0.5768], ["O", 0.6609, 0.0233, 0.0098], ["O", 0.8149, 0.8066, 0.5125], ["Al", 0.5329, 0.366, 0.1707], ["Al", 0.2231, 0.4114, 0.9586], ["Al", 0.1415, 0.0705, 0.1675], ["O", 0.6184, 0.2368, 0.9139], ["Mg", 0.4534, 0.235, 0.9848], ["O", 0.1206, 0.4128, 0.0678], ["Mg", 0.8625, 0.0308, 0.7377], ["Mg", 0.6682, 0.1584, 0.1149], ["Al", 0.3354, 0.8972, 0.5656], ["O", 0.8066, 0.5869, 0.7041], ["O", 0.4371, 0.594, 0.6606], ["O", 0.966, 0.3627, 0.7204], ["Mg", 0.6168, 0.5918, 0.6945], ["O", 0.2518, 0.7685, 0.5267], ["Al", 0.1548, 0.6894, 0.913], ["Mg", 0.5587, 0.2744, 0.7584], ["O", 0.8281, 0.9923, 0.3253], ["Mg", 0.294, 0.5175, 0.3193], ["Al", 0.6935, 0.1032, 0.8864], ["Al", 0.0521, 0.4989, 0.3035], ["Mg", 0.4148, 0.6829, 0.5166], ["O", 0.3101, 0.539, 0.9672], ["O", 0.8455, 0.4325, 0.9548], ["Mg", 0.5671, 0.8797, 0.7543], ["Mg", 0.9503, 0.7267, 0.4633], ["Mg", 0.0883, 0.2276, 0.3448], ["O", 0.1577, 0.3901, 0.3376], ["Al", 0.3057, 0.3009, 0.7249], ["Al", 0.8435, 0.4538, 0.3755], ["O", 0.9306, 0.9251, 0.0708], ["O", 0.5847, 0.8992, 0.2673], ["O", 0.6809, 0.41, 0.1281], ["O", 0.6418, 0.2414, 0.5024], ["Mg", 0.9232, 0.5132, 0.6049], ["Mg", 0.5763, 0.5241, 0.3937], ["O", 0.3704, 0.445, 0.1914], ["O", 0.0664, 0.5588, 0.8657], ["O", 0.5067, 0.215, 0.1442], ["Mg", 0.8465, 0.3098, 0.8304], ["Mg", 0.6968, 0.5839, 0.1625], ["Al", 0.2998, 0.8591, 0.14], ["Mg", 0.8343, 0.8332, 0.9706], ["O", 0.0247, 0.9927, 0.6845], ["O", 0.4043, 0.0829, 0.9108], ["O", 0.9616, 0.5465, 0.4258], ["Mg", 0.1378, 0.0993, 0.6239], ["Mg", 0.3969, 0.1123, 0.2288], ["O", 0.0206, 0.7981, 0.3294], ["O", 0.2774, 0.0355, 0.555], ["Al", 0.5774, 0.2306, 0.3681], ["O", 0.4312, 0.3855, 0.7518], ["Mg", 0.8064, 0.752, 0.6717], ["O", 0.5109, 0.8257, 0.9071], ["O", 0.0603, 0.6971, 0.0382], ["Mg", 0.238, 0.1356, 0.9265], ["Mg", 0.375, 0.5482, 0.8077], ["O", 0.8295, 0.3936, 0.5189], ["O", 0.5487, 0.6909, 0.3988], ["Mg", 0.1927, 0.7709, 0.358], ["O", 0.1088, 0.0764, 0.017], ["Mg", 0.3828, 0.1656, 0.5229], ["O", 0.4521, 0.1498, 0.3787], ["O", 0.8458, 0.1369, 0.8708], ["Al", 0.4202, 0.5261, 0.0705], ["O", 0.0195, 0.0995, 0.2549], ["O", 0.7324, 0.5386, 0.325], ["Mg", 0.856, 0.1611, 0.2722], ["Mg", 0.8347, 0.9735, 0.4935], ["O", 0.2099, 0.3916, 0.8054], ["O", 0.66, 0.9819, 0.4844], ["O", 0.6342, 0.759, 0.6639], ["O", 0.9515, 0.5324, 0.1901], ["O", 0.3892, 0.9776, 0.1309], ["O", 0.7606, 0.6863, 0.0098], ["O", 0.2652, 0.7986, 0.0035], ["O", 0.1111, 0.5094, 0.6187], ["Mg", 0.7924, 0.576, 0.8734], ["Al", 0.0119, 0.8526, 0.7379], ["O", 0.3428, 0.7825, 0.2672], ["Mg", 0.0299, 0.691, 0.1978], ["Al", 0.4306, 0.456, 0.5875], ["O", 0.834, 0.1992, 0.1082], ["Al", 0.6741, 0.9974, 0.3336], ["O", 0.6659, 0.025, 0.7585], ["O", 0.5302, 0.6222, 0.1073], ["O", 0.161, 0.9178, 0.181], ["Mg", 0.9289, 0.0926, 0.0189], ["O", 0.5879, 0.465, 0.564], ["O", 0.0113, 0.7403, 0.6319], ["Mg", 0.1666, 0.3827, 0.514], ["O", 0.8657, 0.858, 0.7973], ["Mg", 0.8483, 0.3676, 0.1295], ["Al", 0.481, 0.8121, 0.3304], ["O", 0.2415, 0.1662, 0.7537], ["O", 0.8357, 0.112, 0.592], ["Mg", 0.648, 0.4112, 0.9587], ["O", 0.4826, 0.1615, 0.6605], ["O", 0.4919, 0.4024, 0.019]]}, "structure_after_r2scan": {"lattice_angstrom": [[11.417, -0.165, -0.125], [-0.165, 11.422, -0.368], [-0.125, -0.368, 11.8]], "sites_fractional": [["O", 0.3184, 0.3108, 0.5776], ["O", 0.2605, 0.6667, 0.7954], ["O", 0.2408, 0.1779, 0.2207], ["Mg", 0.9654, 0.9371, 0.24], ["O", 0.5608, 0.3595, 0.3195], ["Mg", 0.3907, 0.0611, 0.7441], ["O", 0.7112, 0.3189, 0.7154], ["O", 0.8874, 0.3454, 0.3094], ["Mg", 0.4976, 0.9656, 0.994], ["O", 0.2889, 0.2777, 0.9934], ["O", 0.3293, 0.5031, 0.4874], ["O", 0.0882, 0.227, 0.5124], ["O", 0.3913, 0.8943, 0.7042], ["O", 0.6022, 0.5576, 0.8641], ["Mg", 0.1715, 0.6647, 0.6475], ["O", 0.1647, 0.6104, 0.292], ["O", 0.6682, 0.121, 0.2775], ["Mg", 0.9976, 0.5239, 0.0169], ["O", 0.1072, 0.824, 0.8525], ["Mg", 0.9345, 0.2658, 0.5815], ["Mg", 0.6627, 0.1139, 0.6061], ["Mg", 0.6423, 0.8255, 0.4999], ["O", 0.4586, 0.8332, 0.4791], ["Mg", 0.3404, 0.8157, 0.8456], ["Mg", 0.5863, 0.6983, 0.9724], ["Al", 0.0796, 0.4481, 0.7582], ["Mg", 0.2322, 0.3359, 0.1621], ["Mg", 0.0755, 0.879, 0.0122], ["Al", 0.6976, 0.3631, 0.579], ["O", 0.6703, 0.0139, 0.9953], ["O", 0.82, 0.8167, 0.5167], ["Al", 0.5347, 0.3673, 0.1718], ["Al", 0.2228, 0.4066, 0.9556], ["Al", 0.1395, 0.0779, 0.154], ["O", 0.6178, 0.2362, 0.9104], ["Mg", 0.4532, 0.2344, 0.9819], ["O", 0.1163, 0.4095, 0.0577], ["Mg", 0.876, 0.0369, 0.7392], ["Mg", 0.6683, 0.1465, 0.1141], ["Al", 0.3402, 0.8878, 0.5607], ["O", 0.7978, 0.5966, 0.7115], ["O", 0.4395, 0.5917, 0.667], ["O", 0.9655, 0.3495, 0.7294], ["Mg", 0.615, 0.5953, 0.6976], ["O", 0.248, 0.7591, 0.5279], ["Al", 0.16, 0.6869, 0.9152], ["Mg", 0.5578, 0.2815, 0.7615], ["O", 0.8382, 0.9953, 0.3315], ["Mg", 0.316, 0.5329, 0.3265], ["Al", 0.695, 0.1042, 0.8804], ["Al", 0.0521, 0.4982, 0.3038], ["Mg", 0.4026, 0.666, 0.526], ["O", 0.3126, 0.5371, 0.9706], ["O", 0.8335, 0.4442, 0.9535], ["Mg", 0.5647, 0.8747, 0.7481], ["Mg", 0.9519, 0.7357, 0.4576], ["Mg", 0.1153, 0.2168, 0.3481], ["O", 0.1514, 0.3847, 0.3295], ["Al", 0.2992, 0.2944, 0.7241], ["Al", 0.8395, 0.4681, 0.3901], ["O", 0.9236, 0.9386, 0.0705], ["O", 0.611, 0.8425, 0.304], ["O", 0.679, 0.4345, 0.1403], ["O", 0.6595, 0.2394, 0.4942], ["Mg", 0.9308, 0.5471, 0.6134], ["Mg", 0.5798, 0.5096, 0.4007], ["O", 0.3777, 0.4457, 0.1946], ["O", 0.0635, 0.5572, 0.8655], ["O", 0.5119, 0.2131, 0.1354], ["Mg", 0.8419, 0.3142, 0.8296], ["Mg", 0.6822, 0.6056, 0.189], ["Al", 0.3016, 0.8623, 0.1356], ["Mg", 0.8026, 0.8689, 0.9688], ["O", 0.0315, 0.9823, 0.6769], ["O", 0.4002, 0.0734, 0.9088], ["O", 0.9684, 0.5594, 0.4241], ["Mg", 0.1408, 0.0918, 0.6119], ["Mg", 0.401, 0.1153, 0.221], ["O", 0.0264, 0.8043, 0.326], ["O", 0.2795, 0.0219, 0.5388], ["Al", 0.5838, 0.2197, 0.3664], ["O", 0.4267, 0.3854, 0.7535], ["Mg", 0.8017, 0.7597, 0.6696], ["O", 0.5097, 0.8216, 0.8947], ["O", 0.0636, 0.6996, 0.0385], ["Mg", 0.2325, 0.1307, 0.9159], ["Mg", 0.3938, 0.5534, 0.8196], ["O", 0.8324, 0.4144, 0.5299], ["O", 0.4715, 0.6325, 0.3678], ["Mg", 0.1946, 0.7708, 0.363], ["O", 0.104, 0.0829, 0.0087], ["Mg", 0.3896, 0.1554, 0.521], ["O", 0.451, 0.1456, 0.3752], ["O", 0.8478, 0.1434, 0.8742], ["Al", 0.4209, 0.5276, 0.0762], ["O", 0.0215, 0.1094, 0.2451], ["O", 0.7303, 0.563, 0.3494], ["Mg", 0.8574, 0.1692, 0.2731], ["Mg", 0.8448, 0.9839, 0.4974], ["O", 0.2044, 0.3813, 0.8061], ["O", 0.666, 0.9922, 0.4837], ["O", 0.6304, 0.7577, 0.6482], ["O", 0.955, 0.5306, 0.1869], ["O", 0.4123, 0.9691, 0.1323], ["O", 0.7538, 0.7114, 0.0015], ["O", 0.2733, 0.794, 0.9994], ["O", 0.1052, 0.5011, 0.6237], ["Mg", 0.7871, 0.5912, 0.8772], ["Al", 0.0134, 0.8487, 0.7402], ["O", 0.3325, 0.7964, 0.2653], ["Mg", 0.0424, 0.6868, 0.1952], ["Al", 0.4205, 0.4466, 0.5986], ["O", 0.828, 0.2082, 0.1136], ["Al", 0.6822, 0.9814, 0.3363], ["O", 0.6664, 0.0219, 0.7526], ["O", 0.5255, 0.6385, 0.1129], ["O", 0.1624, 0.9275, 0.1646], ["Mg", 0.9286, 0.1067, 0.0216], ["O", 0.5779, 0.4571, 0.5616], ["O", 0.0054, 0.7257, 0.6348], ["Mg", 0.1849, 0.3955, 0.5066], ["O", 0.8681, 0.8684, 0.7977], ["Mg", 0.8431, 0.3817, 0.1451], ["Al", 0.4712, 0.7813, 0.3296], ["O", 0.2453, 0.1542, 0.7482], ["O", 0.8474, 0.1205, 0.6032], ["Mg", 0.6527, 0.423, 0.9696], ["O", 0.4918, 0.1572, 0.6577], ["O", 0.4951, 0.4035, 0.0231]]}, "run_times": ["r²SCAN and HSE06 on the channel in our DFT code, 2 runs (3 to 12 atoms): 8 to 30 s each on 16 vCPUs (AMD EPYC, Intel Xeon).", "melt, quench and vibrations of the glass with PET-MAD, 6 runs (129 atoms): 3,215 to 3,412 s each on 4 vCPUs (AMD EPYC).", "r²SCAN relaxation of the glass in our DFT code, 6 runs (129 atoms): 93 to 545 s each on 16 vCPUs (AMD EPYC, Intel Xeon).", "levels of the glass in our DFT code, once with HSE06 and twice with dielectric-dependent PBE0, 6 runs (129 atoms): 276 to 616 s each on 16 vCPUs (AMD EPYC, Intel Xeon).", "melt and quench of the film with PET-MAD, 16 runs (154 atoms): 995 to 3,412 s each on 4 vCPUs (AMD EPYC, Intel Xeon).", "relaxation of the sheet on the film with PET-MAD and D3, 16 runs (190 atoms): 307 to 845 s each on 4 vCPUs (AMD EPYC, Intel Xeon).", "r²SCAN+rVV10 relaxation of the stack in our DFT code, 16 runs (190 atoms): 71 to 178 s each on 16 vCPUs (AMD EPYC, Intel Xeon)."]}